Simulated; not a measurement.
{"formula": "RhS2", "space_group": "Pa-3", "property": "band gap", "method": {"name": "HSE06, without phonons or spin–orbit coupling", "program": "dft", "known_error": "In our tests HSE06 left no gap in two magnets that are measured to have one of about 1 eV or more."}, "notes": ["The calculation keeps the crystal's symmetry, so it could miss a gap that needs orbitals or charges to order, or atoms to pair.", "Spin–orbit coupling, which is left out, can open a gap in a partly filled 4d or 5d shell.", "An atomic sphere holds only a third to three quarters of a 4d or 5d ion's spin.", "The remaining notes are on the crystal's structure and ground state.", "A real form can lie above another if it is made at high pressure or temperature. DFT can also misrank two forms, as r²SCAN puts rutile above anatase, and hcp Co above bcc."], "caution": "The crystal's structure or ground state is in some doubt; see the notes after the results.", "values": {"band_gap_eV": 0.0, "sizes_of_the_largest_moments_within_atomic_spheres_μB": {"Rh": 0.67}}, "structure": {"cell": {"a": 5.739}, "sites": [["Rh", "4a", 0, 0, 0], ["S", "8c", 0.3926, 0.3926, 0.3926]], "relaxed_in": "r²SCAN", "starting_structure": "a calculated one from the Materials Project"}, "ground_state": {"method": "r²SCAN", "program": "dft", "energy_above_hull_meV_per_atom": 91, "band_gap_eV": 0.0, "magnetic_order": "antiferromagnetic", "kind_of_order_is_decided_in_this_method": false}, "notes_on_the_results": {"notes": ["The remaining notes are on the crystal's structure and ground state.", "The crystal lies 91 meV per atom above another structure of this formula, one built by analogy with a form of IrS₂, in space group Pnma.", "The magnetic order is undecided, since the lowest states are too close to rank with confidence. DFT often gives a metal weak moments that the real one lacks, so this one's may not be real.", "In its magnetic order, a distortion strains the crystal by up to 0.3%, which is averaged out in the structure that is given.", "The ground state leaves out spin–orbit coupling, which is strong on Rh, and can change or remove the moments, and with them the order and any gap."]}, "run_times": {"this_property": ["HSE06 single point with band energies, 2 runs (24 atoms, 75 k-points, bands at 8 k-points, spin-polarised): 10 to 30 min each on 32 vCPUs (AMD EPYC).", "PBEsol+U single point, 8 runs (24 atoms, 8 k-points, spin-polarised): 11 to 61 s each on 4 vCPUs (AMD EPYC), summing to 4.3 min.", "PBEsol+U search for the lowest filling of the orbitals (24 atoms, 8 k-points, spin-polarised, light settings): 6.2 min on 4 vCPUs (AMD EPYC).", "Together these used 22 vCPU-hours."]}}